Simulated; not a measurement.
{"formula": "Ac2BiHO", "space_group": "I-4m2", "property": "plasma frequency and Fermi velocity", "method": {"name": "r²SCAN", "program": "The DFT code and BoltzTraP2 26.3.1", "known_error": "In our tests on 28 metals, its plasma frequencies missed the measured ones by 13% in the median and were mostly too high, most of all in the magnets Fe and FeSn, at 1.7 and 2.6 times the measured."}, "notes": ["BoltzTraP2 interpolated the bands from 2616 irreducible k-points. The sums over the Fermi surface are at 300 K, without spin–orbit coupling. The plasma frequency is Drude's, unscreened. All electrons are taken to have one mean free path λ, which isn't calculated. Correlations that make electrons heavier are left out."], "caution": "Some of these results are doubtful; see the notes after them.", "values": {"plasma_frequency_eV": 0.29, "rms_fermi_velocity_1e5_m_per_s": 1.97, "resistivity_times_mean_free_path_1e-16_ohm_m2": null, "lowest_plasma_frequency_eV": 0.23, "highest_plasma_frequency_eV": 0.32, "resistivity_times_mean_free_path_along_best_axis_1e-16_ohm_m2": null, "resistivity_times_mean_free_path_along_worst_axis_1e-16_ohm_m2": null}, "structure": {"cell": {"a": 4.264, "c": 13.431}, "sites": [["Ac", "4e", 0, 0, 0.3515], ["Bi", "2a", 0, 0, 0], ["O", "2c", 0, 0.5, 0.25], ["H", "2d", 0, 0.5, 0.75]], "relaxed_in": "r²SCAN", "starting_structure": "a calculated one from the Alexandria database"}, "ground_state": {"method": "r²SCAN", "program": "dft", "energy_above_hull_meV_per_atom": 1, "magnetic_order": "none"}, "notes_on_the_results": {"notes": ["The plasma frequency is 0.32 eV in the ab plane and 0.23 along c, with a root mean square of 0.29. On their own k-mesh, these sums have 0.021 states per eV and atom at the Fermi level.", "The resistivity times λ is 1000 × 10⁻¹⁶ Ω m² in the ab plane and 2100 along c, with a harmonic mean of 1300. A product of over 999 isn't given as a value, since it is only rough, and the k-mesh's noise can make it far too low.", "In this method it has few carriers, whose number rests on a slight overlap of the bands, so these figures are only rough.", "The remaining notes are on the crystal's structure and ground state.", "The ground state's bands, in r²SCAN, touch or overlap only slightly, and that functional can close a real gap.", "Spin–orbit coupling takes the ground state's density of states at the Fermi level from 0.03 to 0.07 per eV per atom."]}, "run_times": {"this_property": ["r²SCAN single point with band energies, 6 runs (5 atoms, 400 k-points): from 12 s (bands at 65 k-points) to 25 s (bands at 320 k-points) on 4 vCPUs (AMD EPYC), summing to 2.0 min.", "r²SCAN single point with band energies, 3 runs (5 atoms, 400 k-points): from 14 s (bands at 387 k-points) to 2.2 min (bands at 2,616 k-points) on 16 vCPUs (Intel Xeon), summing to 3.0 min.", "BoltzTraP2, band interpolation and Boltzmann transport, 5 runs (5 atoms, 3 bands): from 3 s (65 irreducible k-points) to 43 s (2,616 irreducible k-points) on 4 vCPUs (Intel Xeon), summing to 61 s.", "Together these used 61 vCPU-minutes."]}}